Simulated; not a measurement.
{"formula": "C14H26CdN2O12", "space_group": "P-1", "property": "band gap under pressure", "method": {"name": "r²SCAN+rVV10, from cells of slightly less and more volume with the shape and atoms relaxed, at 0 K", "program": "dft", "known_error": "In our tests of r²SCAN on nine mostly stiff crystals without moments, the gap's dE/d ln V was on average 1.0 eV from the measured one and its dE/dP 7 meV per GPa, though a soft crystal's error per GPa can be many times that."}, "notes": ["Its molecules, chains or layers are only weakly bound to one another, so the modulus, and any slope per GPa, is rough.", "The remaining notes are on the crystal's structure and ground state.", "The gap in r²SCAN+rVV10 is typically 20 to 30% too narrow, by our tests."], "caution": "Some of these results are doubtful; see the notes after them.", "values": {"gap_slope_with_pressure_meV_per_GPa": -1.1, "gap_slope_with_log_volume_eV": 0.02, "least_direct_gap_slope_with_log_volume_eV": null, "hydrostatic_bulk_modulus_GPa": 14.4}, "structure": {"cell": {"a": 6.856, "b": 7.74, "c": 9.915, "alpha": 80.62, "beta": 88.59, "gamma": 70.16}, "sites": [["N", "2i", 0.0588, 0.7924, 0.2007], ["H", "2i", 0.0583, -0.0117, 0.6923], ["H", "2i", 0.1048, 0.1795, 0.4808], ["H", "2i", 0.126, 0.3444, 0.3107], ["H", "2i", 0.1621, 0.5574, 0.1089], ["H", "2i", 0.2603, 0.1033, 0.1694], ["H", "2i", 0.2459, 0.2107, 0.0185], ["H", "2i", 0.3312, 0.7671, 0.8591], ["H", "2i", 0.423, 0.8032, 0.9948], ["H", "2i", 0.3684, 0.3949, 0.8303], ["H", "2i", 0.4062, 0.9072, 0.4015], ["H", "2i", 0.4345, 0.1831, 0.8107], ["H", "2i", 0.4125, 0.3765, 0.602], ["H", "2i", 0.5109, 0.0476, 0.3361], ["Cd", "1a", 0, 0, 0], ["C", "2i", 0.011, 0.5611, 0.4371], ["C", "2i", 0.0151, 0.1378, 0.6863], ["C", "2i", 0.0416, 0.2469, 0.5674], ["C", "2i", 0.0852, 0.4902, 0.3177], ["C", "2i", 0.1068, 0.6094, 0.2031], ["C", "2i", 0.3923, 0.6554, 0.637], ["C", "2i", 0.4499, 0.4988, 0.5582], ["O", "2i", 0.1625, 0.1786, 0.0942], ["O", "2i", 0.3201, 0.8616, 0.9187], ["O", "2i", 0.3451, 0.6171, 0.76], ["O", "2i", 0.3956, 0.8125, 0.5808], ["O", "2i", 0.3886, 0.2671, 0.8782], ["O", "2i", 0.4326, 0.9704, 0.3123]], "relaxed_in": "r²SCAN+rVV10", "starting_structure": "a measured one from the Crystallography Open Database"}, "ground_state": {"method": "r²SCAN+rVV10", "program": "dft", "energy_above_hull_meV_per_atom": 116, "band_gap_eV": 3.13, "magnetic_order": "none"}, "notes_on_the_results": {"notes": ["With 2% less and more volume (steps of 0.02 in ln V), and the shape and atoms relaxed, the pressure changes by +0.31 and −0.27 GPa, which is a bulk modulus of 14.4 GPa. Each 1% of volume changes a by 0.40%, b by 0.20% and c by 0.10%, and the angles too.", "The r²SCAN+rVV10 gap changes by −3 meV when squeezed and by −3 meV when stretched, so dE/d ln V is 0.02 eV and dE/dP is −1.1 meV per GPa. The two sides differ, so that slope is rough.", "The least direct gap changes by −3 meV when squeezed and by −21 meV when stretched. Those make no single slope. The squeezed side alone gives a dE/d ln V of 0.17 eV and the stretched side −1.04, and neither counts as a result.", "A slope of under 1 eV in the volume is within the method's error, so even its sign is unsure.", "The remaining notes are on the crystal's structure and ground state.", "Its volume ends 8% smaller than in the measured structure from which it began. The calculation leaves out thermal and zero-point expansion."]}, "run_times": {"this_property": ["r²SCAN+rVV10 relaxation in a fixed cell, 11 runs (55 atoms, 90 k-points): from 24 s (1 step) to 89 s (8 steps) on 16 vCPUs (AMD EPYC), summing to 9.0 min.", "r²SCAN+rVV10 single point with band energies, 3 runs (55 atoms, 24 k-points): from 11 s (bands at 49 k-points) to 15 s (bands at 45 k-points) on 16 vCPUs (AMD EPYC), summing to 40 s.", "Together these used 2.6 vCPU-hours."]}}